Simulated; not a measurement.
{"formula": "Cu5Mn2O2(PO4)4", "space_group": "C2", "property": "band gap", "method": {"name": "HSE06, without phonons or spin–orbit coupling", "program": "dft", "known_error": "In our tests on 44 magnetic insulators of 3d metals, HSE06 missed the measured gap, mostly an edge of absorption, by 0.7 eV on average, and was usually too wide."}, "notes": ["Whether the gap is direct is judged in the zone of the magnetic cell, which is twice as large as the crystal's primitive cell and folds its bands.", "HSE06 can hold up moments and open a false gap in a compound that is really a metal, as many with one d electron or a mixed valence are.", "The remaining notes are on the crystal's structure and ground state.", "r²SCAN+U can choose the wrong magnetic order, or give one to a crystal that really has none."], "values": {"band_gap_eV": 2.35, "gap_type": "indirect", "least_direct_gap_eV": 2.48, "sizes_of_the_largest_moments_within_atomic_spheres_μB": {"Mn": 3.29, "Cu": 0.78}}, "structure": {"cell": {"a": 12.848, "b": 6.713, "c": 8.169, "beta": 111.95}, "sites": [["Cu", "2a", 0, 0, 0], ["Cu", "4c", 0.1232, 0.3192, 0.7588], ["Cu", "4c", 0.1259, 0.8355, 0.7607], ["Mn", "4c", 0.1039, 0.5756, 0.4585], ["P", "4c", 0.1282, 0.0705, 0.4161], ["P", "4c", 0.16, 0.5788, 0.0874], ["O", "4c", 0.0276, 0.0619, 0.2367], ["O", "4c", 0.0613, 0.5766, 0.661], ["O", "4c", 0.1138, 0.2575, 0.5152], ["O", "4c", 0.1169, 0.7767, 0.986], ["O", "4c", 0.1176, 0.3897, 0.981], ["O", "4c", 0.1195, 0.8873, 0.5241], ["O", "4c", 0.1278, 0.5804, 0.2475], ["O", "4c", 0.209, 0.081, 0.8545], ["O", "4c", 0.2371, 0.0709, 0.3822]], "relaxed_in": "r²SCAN+U (U = 1.7 eV on Mn)", "starting_structure": "a guess, made by putting other elements into another crystal's structure, and relaxing or resizing it with learned potentials"}, "ground_state": {"method": "r²SCAN+U", "program": "dft", "energy_above_hull_meV_per_atom": 0, "band_gap_eV": 0.43, "magnetic_order": "antiferromagnetic"}, "notes_on_the_results": {"notes": ["The remaining notes are on the crystal's structure and ground state.", "The crystal's relaxation began in space group C2/m with 29 atoms in the primitive cell, and didn't keep that symmetry."]}, "run_times": {"this_property": ["HSE06 single point with band energies (58 atoms, 9 k-points, bands at 6 k-points, spin-polarised): 3.7 min on 32 vCPUs (AMD EPYC)."]}}